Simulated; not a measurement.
{"formula": "Tl2PbHfS4", "space_group": "C2/c", "property": "infrared spectrum", "method": {"name": "r²SCAN+rVV10, from the harmonic vibrations at Γ and the Born charges, with the response to a field in r²SCAN", "program": "dft", "known_error": "In our tests of r²SCAN on 200 measured infrared and Raman lines of 41 crystals, half of the frequencies were within 1.6% and nine in ten within 7%, soft ones worst, but no intensity was compared with a measurement."}, "notes": ["By symmetry, the optical modes are 11Ag + 13Bg, seen in Raman spectra alone; and 10Au + 11Bu, seen in infrared spectra alone.", "Only a few kinds of bond are examined in naming a mode's motion, so it may also stretch others.", "The lines are at their harmonic, transverse frequencies. Stability away from Γ wasn't calculated. Intensities are areas, averaged over directions and for a mole of the formula as it's written. A relative one has the largest as 100, and is null where symmetry forbids the line. Brackets give the direction of the field that is absorbed. Only the main shares of the kinetic energy are given.", "The values leave out spin–orbit coupling.", "The remaining notes are on the crystal's structure and ground state.", "Without spin–orbit coupling, the gap in r²SCAN+rVV10 of a compound of Pb, Bi or Po can be far wider than the real one, as it is in PbTe and Bi₂Te₃.", "With spin–orbit coupling a gap in r²SCAN+rVV10 is usually too narrow, so it needn't be nearer the real one than the gap without."], "caution": "Some of these results are doubtful; see the notes after them.", "values": {"infrared_active_lines": 21, "strongest_line_cm-1": 162, "its_intensity_km_per_mol": 1156, "total_intensity_km_per_mol": 4995, "highest_polar_longitudinal_frequency_cm-1": 325, "lines": [{"frequency_cm-1": 35, "symmetry": "Bg", "relative_intensity": null, "raman_active": true, "kinetic_energy": "Tl 75%, Pb 20%"}, {"frequency_cm-1": 38, "symmetry": "Ag", "relative_intensity": null, "raman_active": true, "kinetic_energy": "Tl 92%"}, {"frequency_cm-1": 38, "symmetry": "Au (∥ b)", "relative_intensity": 0, "raman_active": false, "kinetic_energy": "Tl 92%"}, {"frequency_cm-1": 39, "symmetry": "Ag", "relative_intensity": null, "raman_active": true, "kinetic_energy": "Tl 98%"}, {"frequency_cm-1": 42, "symmetry": "Au (∥ b)", "relative_intensity": 0, "raman_active": false, "kinetic_energy": "Tl 66%, Pb 16%"}, {"frequency_cm-1": 43, "symmetry": "Bu (⊥ b)", "relative_intensity": 0, "raman_active": false, "kinetic_energy": "Tl 55%, Pb 26%, Hf 15%"}, {"frequency_cm-1": 44, "symmetry": "Bg", "relative_intensity": null, "raman_active": true, "kinetic_energy": "Tl 72%, Pb 26%"}, {"frequency_cm-1": 45, "symmetry": "Bu (⊥ b)", "relative_intensity": 2, "raman_active": false, "kinetic_energy": "Tl 69%, Pb 16%"}, {"frequency_cm-1": 45, "symmetry": "Au (∥ b)", "relative_intensity": 0, "raman_active": false, "kinetic_energy": "Tl 90%"}, {"frequency_cm-1": 47, "symmetry": "Ag", "relative_intensity": null, "raman_active": true, "kinetic_energy": "Tl 99%"}, {"frequency_cm-1": 48, "symmetry": "Bg", "relative_intensity": null, "raman_active": true, "kinetic_energy": "Tl 80%"}, {"frequency_cm-1": 56, "symmetry": "Bg", "relative_intensity": null, "raman_active": true, "kinetic_energy": "Pb 52%, Tl 44%"}, {"frequency_cm-1": 57, "symmetry": "Ag", "relative_intensity": null, "raman_active": true, "kinetic_energy": "Pb 77%"}, {"frequency_cm-1": 58, "symmetry": "Bu (⊥ b)", "relative_intensity": 3, "raman_active": false, "kinetic_energy": "Pb 47%, Hf 31%, Tl 17%"}, {"frequency_cm-1": 64, "symmetry": "Bg", "relative_intensity": null, "raman_active": true, "kinetic_energy": "Pb 57%, Hf 38%"}, {"frequency_cm-1": 70, "symmetry": "Bu (⊥ b)", "relative_intensity": 28, "raman_active": false, "kinetic_energy": "Tl 40%, Hf 21%, Pb 19%"}, {"frequency_cm-1": 75, "symmetry": "Bu (⊥ b)", "relative_intensity": 9, "raman_active": false, "kinetic_energy": "Pb 39%, Tl 27%, Hf 24%"}, {"frequency_cm-1": 80, "symmetry": "Bg", "relative_intensity": null, "raman_active": true, "kinetic_energy": "Hf 51%, Pb 23%, Tl 16%"}, {"frequency_cm-1": 87, "symmetry": "Au (∥ b)", "relative_intensity": 32, "raman_active": false, "kinetic_energy": "Pb 49%, Hf 25%, S 20%"}, {"frequency_cm-1": 106, "symmetry": "Ag", "relative_intensity": null, "raman_active": true, "kinetic_energy": "Hf 71%, Pb 15%"}, {"frequency_cm-1": 112, "symmetry": "Bg", "relative_intensity": null, "raman_active": true, "kinetic_energy": "Hf 56%, S 25%"}, {"frequency_cm-1": 151, "symmetry": "Bu (⊥ b)", "relative_intensity": 96, "raman_active": false, "kinetic_energy": "S 81%, Hf 17%"}, {"frequency_cm-1": 151, "symmetry": "Ag", "relative_intensity": null, "raman_active": true, "kinetic_energy": "S 93%"}, {"frequency_cm-1": 158, "symmetry": "Bg", "relative_intensity": null, "raman_active": true, "kinetic_energy": "S 84%"}, {"frequency_cm-1": 162, "symmetry": "Au (∥ b)", "relative_intensity": 100, "raman_active": false, "kinetic_energy": "S 71%, Hf 29%"}, {"frequency_cm-1": 170, "symmetry": "Bu (⊥ b)", "relative_intensity": 13, "raman_active": false, "kinetic_energy": "S 96%"}, {"frequency_cm-1": 170, "symmetry": "Bg", "relative_intensity": null, "raman_active": true, "kinetic_energy": "S 79%"}, {"frequency_cm-1": 181, "symmetry": "Bg", "relative_intensity": null, "raman_active": true, "kinetic_energy": "S 98%"}, {"frequency_cm-1": 182, "symmetry": "Ag", "relative_intensity": null, "raman_active": true, "kinetic_energy": "S 100%"}, {"frequency_cm-1": 186, "symmetry": "Bu (⊥ b)", "relative_intensity": 18, "raman_active": false, "kinetic_energy": "S 92%"}, {"frequency_cm-1": 187, "symmetry": "Au (∥ b)", "relative_intensity": 2, "raman_active": false, "kinetic_energy": "S 99%"}, {"frequency_cm-1": 212, "symmetry": "Bu (⊥ b)", "relative_intensity": 73, "raman_active": false, "kinetic_energy": "S 69%, Hf 28%", "motion": "stretches Hf–S"}, {"frequency_cm-1": 225, "symmetry": "Au (∥ b)", "relative_intensity": 13, "raman_active": false, "kinetic_energy": "S 93%", "motion": "stretches Hf–S"}, {"frequency_cm-1": 228, "symmetry": "Au (∥ b)", "relative_intensity": 0, "raman_active": false, "kinetic_energy": "S 100%"}, {"frequency_cm-1": 229, "symmetry": "Ag", "relative_intensity": null, "raman_active": true, "kinetic_energy": "S 99%"}, {"frequency_cm-1": 233, "symmetry": "Bg", "relative_intensity": null, "raman_active": true, "kinetic_energy": "S 95%", "motion": "stretches Hf–S"}, {"frequency_cm-1": 237, "symmetry": "Bu (⊥ b)", "relative_intensity": 15, "raman_active": false, "kinetic_energy": "S 95%", "motion": "stretches Hf–S"}, {"frequency_cm-1": 241, "symmetry": "Bg", "relative_intensity": null, "raman_active": true, "kinetic_energy": "S 99%", "motion": "stretches Hf–S"}, {"frequency_cm-1": 244, "symmetry": "Bu (⊥ b)", "relative_intensity": 15, "raman_active": false, "kinetic_energy": "S 96%", "motion": "stretches Hf–S"}, {"frequency_cm-1": 249, "symmetry": "Au (∥ b)", "relative_intensity": 12, "raman_active": false, "kinetic_energy": "S 98%", "motion": "stretches Hf–S"}, {"frequency_cm-1": 252, "symmetry": "Ag", "relative_intensity": null, "raman_active": true, "kinetic_energy": "S 99%", "motion": "stretches Hf–S"}, {"frequency_cm-1": 265, "symmetry": "Ag", "relative_intensity": null, "raman_active": true, "kinetic_energy": "S 95%", "motion": "stretches Hf–S"}, {"frequency_cm-1": 270, "symmetry": "Bg", "relative_intensity": null, "raman_active": true, "kinetic_energy": "S 96%", "motion": "stretches Hf–S"}, {"frequency_cm-1": 315, "symmetry": "Ag", "relative_intensity": null, "raman_active": true, "kinetic_energy": "S 99%", "motion": "stretches Hf–S"}, {"frequency_cm-1": 325, "symmetry": "Au (∥ b)", "relative_intensity": 0, "raman_active": false, "kinetic_energy": "S 100%", "motion": "stretches Hf–S"}]}, "structure": {"cell": {"a": 15.463, "b": 8.229, "c": 6.722, "beta": 109.24}, "sites": [["Tl", "8f", 0.2491, 0.1257, 0.2307], ["Pb", "4e", 0, 0.8769, 0.25], ["Hf", "4e", 0, 0.3791, 0.25], ["S", "8f", 0.0958, 0.3976, 0.0029], ["S", "8f", 0.1068, 0.1639, 0.4635]], "relaxed_in": "r²SCAN+rVV10", "starting_structure": "a measured one from the Crystallography Open Database"}, "ground_state": {"method": "r²SCAN+rVV10", "program": "dft", "energy_above_hull_meV_per_atom": 0, "magnetic_order": "none"}, "notes_on_the_results": {"notes": ["The second strongest line, at 151 cm⁻¹, is 96% as strong as the strongest, so a small error could make them change places.", "The Born charges, as means over directions and each element's atoms, are 2.27 for Tl, 3.83 for Pb, 5.01 for Hf and −3.34 for S. A line's dipole needn't follow from the mean Born charges, since their principal values run from 1.54 to 3.35 for Tl, from 2.35 to 5.04 for Pb, from 3.70 to 5.90 for Hf and from −4.14 to −2.69 for S."]}, "run_times": {"this_property": ["r²SCAN+rVV10 finite-difference Γ-point phonons with their ground state (16 atoms, 48 k-points): 5.2 min on 16 vCPUs (Intel Xeon).", "r²SCAN DFPT permittivity and Born charges with their ground state (16 atoms, 48 k-points, further k-points of its own for the field's response): 59 s on 16 vCPUs (AMD EPYC).", "Together these used 99 vCPU-minutes."]}}